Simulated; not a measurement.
{"formula": "Li4Sr3Sb4", "space_group": "Immm", "property": "Seebeck coefficient against doping and temperature", "of": {"carriers": "electrons"}, "method": {"name": "Boltzmann equation at a constant relaxation time, on HSE06's bands with spin–orbit coupling, as our own script fitted them to its levels and r²SCAN's", "program": "The DFT code and BoltzTraP2 26.3.1", "known_error": "In our tests on five undoped semimetals at 300 K, it had the wrong sign in two, and missed the measured coefficients by 8 to 79 μV/K, while it gave another, Fe₂VAl, a false gap of about 1 eV. In later tests with the DFT code on ScAs and WSi₂, whose bands overlap by over 1 eV, it had the right signs, and missed their small coefficients by up to 7 μV/K. Our only test on a doped crystal whose bands overlap by over 0.1 eV in r²SCAN was Cu₃SbSe₄, which is really a semiconductor, and there it missed measured coefficients by up to 370 μV/K."}, "notes": ["BoltzTraP2 interpolated the bands from 554 k-points that symmetry leaves distinct, and misses further points near the edges by about 2 meV.", "Each mass is that of one parabolic band with as many electrons and the same conductivity or Seebeck coefficient. Those are of the electrons alone, and count the undoped crystal's own among them.", "While one sign of carrier conducts, the coefficient depends on how the relaxation time changes with energy, and not on its length. The second set of values has scattering in proportion to the density of states, which in doped crystals missed measurements by more, nearly always falling short, and sometimes had the wrong sign. Among undoped semimetals it had the measured sign in CoSi, NbP, NbAs, TaAs and ScAs, but on r²SCAN's bands not in Fe₂VAl.", "Doping only moves the Fermi level in the static crystal's bands, which is crude at 10²¹ per cm³. Phonon drag and polarons are left out, and whether the crystal can be so doped or so heated isn't calculated."], "caution": "Some of these results are doubtful; see the notes after them.", "values": {"net_doping_per_cm3": [1e+18, 1e+19, 1e+20, 1e+21], "seebeck_coefficient_microvolt_per_K": {"300 K": [-20, -24, -46, -13], "600 K": [-10, -14, -49, -25], "900 K": [-11, -14, -43, -38]}, "seebeck_coefficient_with_scattering_by_density_of_states_microvolt_per_K": {"300 K": [-10, -15, -45, -8], "600 K": [-34, -37, -60, -15], "900 K": [-54, -55, -68, -22]}, "seebeck_coefficient_by_axis_microvolt_per_K": {"a": {"300 K": [38, 34, 0, -11], "600 K": [82, 78, 34, -21], "900 K": [99, 97, 65, -30]}, "b": {"300 K": [-50, -53, -60, -13], "600 K": [-58, -61, -79, -26], "900 K": [-70, -72, -85, -39]}, "c": {"300 K": [85, 83, 56, -15], "600 K": [139, 140, 134, -28], "900 K": [164, 165, 169, -35]}}, "conductivity_over_relaxation_time_1e18_per_ohm_m_s": {"300 K": [9.6, 9.8, 13, 65], "600 K": [14, 14, 15, 64], "900 K": [18, 18, 19, 63]}, "conductivity_over_relaxation_time_by_axis_1e18_per_ohm_m_s": {"a": {"300 K": [7.6, 7.5, 6.9, 25], "600 K": [11, 11, 9.2, 25], "900 K": [15, 14, 13, 24]}, "b": {"300 K": [20, 20, 30, 170], "600 K": [27, 28, 35, 170], "900 K": [37, 37, 43, 160]}, "c": {"300 K": [1.6, 1.5, 1.0, 0.95], "600 K": [2.3, 2.2, 1.5, 0.96], "900 K": [3.0, 2.9, 2.2, 0.99]}}, "undoped_seebeck_coefficient_microvolt_per_K": {"300 K": -19, "600 K": -9, "900 K": -11}, "undoped_seebeck_coefficient_with_scattering_by_density_of_states_microvolt_per_K": {"300 K": -10, "600 K": -34, "900 K": -54}, "undoped_seebeck_coefficient_by_axis_microvolt_per_K": {"a": {"300 K": 38, "600 K": 82, "900 K": 100}, "b": {"300 K": -50, "600 K": -58, "900 K": -69}, "c": {"300 K": 86, "600 K": 139, "900 K": 164}}, "undoped_conductivity_over_relaxation_time_1e18_per_ohm_m_s": {"300 K": 9.6, "600 K": 14, "900 K": 18}, "undoped_conductivity_over_relaxation_time_by_axis_1e18_per_ohm_m_s": {"a": {"300 K": 7.6, "600 K": 11, "900 K": 15}, "b": {"300 K": 20, "600 K": 27, "900 K": 36}, "c": {"300 K": 1.6, "600 K": 2.3, "900 K": 3.0}}, "undoped_carriers_of_each_sign_per_cm3": {"300 K": 5.4e+19, "600 K": 8.5e+19, "900 K": 1.3e+20}, "fermi_level_above_the_conduction_band_bottom_eV": {"300 K": [0.05, 0.05, 0.1, 0.53], "600 K": [0.05, 0.06, 0.1, 0.53], "900 K": [0.06, 0.06, 0.1, 0.53]}, "conductivity_mass_in_electron_masses": {"300 K": [0.32, 0.32, 0.34, 0.44], "600 K": [0.35, 0.35, 0.35, 0.44], "900 K": [0.36, 0.36, 0.37, 0.45]}, "seebeck_mass_in_electron_masses": {"300 K": [0.81, 0.81, 0.74, 0.43], "600 K": [0.71, 0.71, 0.68, 0.42], "900 K": [0.64, 0.64, 0.63, 0.43]}, "highest_power_factor_over_relaxation_time_1e10_W_per_m_K2_s": {"300 K": 3.6, "600 K": 9.9, "900 K": 15}, "doping_at_that_power_factor_per_cm3": {"300 K": 2e+20, "600 K": 3e+20, "900 K": 5e+20}, "seebeck_coefficient_at_that_power_factor_microvolt_per_K": {"300 K": -43, "600 K": -61, "900 K": -67}, "overlap_of_these_bands_eV": 0.17}, "structure": {"cell": {"a": 4.808, "b": 7.471, "c": 15.8}, "sites": [["Li", "8l", 0, 0.3065, 0.3241], ["Sr", "2a", 0, 0, 0], ["Sr", "4j", 0.5, 0, 0.3694], ["Sb", "4h", 0, 0.1904, 0.5], ["Sb", "4i", 0, 0, 0.2134]], "relaxed_in": "r²SCAN+rVV10", "starting_structure": "a measured one from the Crystallography Open Database"}, "ground_state": {"method": "r²SCAN+rVV10", "program": "dft", "energy_above_hull_meV_per_atom": 0, "magnetic_order": "none"}, "notes_on_the_results": {"notes": ["The bands are r²SCAN's, corrected by a fit to HSE06's own levels at 50 k-points. Near the edges the fit misses a point that is left out of it by about 15 meV, on average.", "The bands have an overlap of 0.17 eV, against an overlap of 0.30 eV in r²SCAN with spin–orbit coupling. A narrow gap or an overlap can change much with the method, and these results with it. HSE06 was made self-consistent on a thin k-mesh, which can widen a narrow gap by about 0.05 eV.", "Within 0.3 eV of their bottom, the conduction bands have minima at a point near k = (0, 0.51, 0.01) (2 valleys). Here k is in the reciprocal axes of the conventional cell. Near the valence band's top the fit misses one of HSE06's own levels by 46 meV. Valleys with a barrier of under 15 meV between them count as one.", "If the real crystal has a gap, even HSE06 may leave it too narrow or closed, since the structure was relaxed without one, which can move the bonds that set it.", "The undoped crystal's own electrons and holes change the coefficient by 10 μV/K or more up to 10²⁰ per cm³ at 300 K, up to 10²⁰ at 600 K and up to 10²⁰ at 900 K, and the second set's often at heavier doping and lower temperature too. Those values hang on the overlap, and on giving electrons and holes the same relaxation time.", "The undoped values hang on the overlap, and the coefficient above all on the assumption that electrons and holes have the same relaxation time.", "The values without an axis are for grains of all orientations side by side. It can conduct under 5% as well along c as it does at best, so the coefficient there is of little use, and a few carriers of the other sign can set it.", "The highest power factor is sought among the dopings of 10¹⁷ to 10²¹ per cm³ that give the coefficient the carriers' own sign, and leave the Fermi level within 0.5 eV of the overlap. At 300, 600 and 900 K its coefficient is under 100 μV/K in size, so the carriers' own conduction of heat would leave a poor thermoelectric."]}, "run_times": {"this_property": ["r²SCAN single point, 3 runs (11 atoms): from 8 s (45 k-points) to 25 s (320 k-points) on 4 vCPUs (AMD EPYC), summing to 47 s.", "r²SCAN single point with band energies, 2 runs (11 atoms, 160 k-points): 13 s (bands at 175 k-points) and 21 s (bands at 480 k-points) on 16 vCPUs (AMD EPYC).", "r²SCAN single point with band energies (11 atoms, 160 k-points, bands at 14 k-points): 16 s on 4 vCPUs (AMD EPYC).", "r²SCAN+SOC single point with band energies, 9 runs (11 atoms, 192 k-points): from 19 s (bands at 6 k-points) to 49 s (bands at 127 k-points) on 16 vCPUs (AMD EPYC), summing to 5.3 min.", "Gaussian-process model of a hybrid's correction to the bands, 4 runs: 1 to 2 s each on 4 vCPUs (AMD EPYC), summing to 7 s.", "HSE06+SOC single point with band energies, 3 runs (11 atoms, 16 k-points, light settings): from 76 s (bands at 13 k-points) to 1.9 min (bands at 18 k-points) on 16 vCPUs (AMD EPYC), summing to 4.4 min.", "BoltzTraP2, band interpolation and Boltzmann transport (11 atoms, 5 bands, 554 irreducible k-points): 20 s on 4 vCPUs (AMD EPYC).", "BoltzTraP2, band interpolation and search for valleys (11 atoms, 5 bands, 554 irreducible k-points): 16 s on 4 vCPUs (AMD EPYC).", "Together these used 2.9 vCPU-hours."]}}